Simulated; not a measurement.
{"formula": "Hf5Co2Te2", "space_group": "Cmcm", "property": "relaxed structure and formation energy", "method": {"name": "r²SCAN", "program": "dft", "known_error": "On compounds other than oxides and halides in our tests, it missed measured formation enthalpies by 0.06 eV per atom and volumes by 1.6% on average. Its competing phases and elements may have used any of our builds. Put on one zero, their energies agreed within 0.13 meV per atom in nine of ten, but about one magnetic run in fifty ended in another state."}, "notes": ["A learned potential took the relaxation's first steps, and DFT finished it. No distortion of lower symmetry was looked for, except any that an order of spins or orbitals brings, so the crystal may be unstable against one.", "The values with spin–orbit coupling rest on a further run, with no atom moved. All the others leave it out.", "The hull is built from a list of measured and predicted phases of these elements, in the same method. Most of those were relaxed by a learned potential and then loosely by DFT, which in a few left the potential's cell as it was.", "In our tests the cohesive energies of 22 transition metals missed by 0.4 eV per atom on average, and a compound carries its elements' errors in proportion.", "The states at the Fermi level are averaged over about 0.1 eV.", "A label such as Hf1 counts that element's sites, in the structure's order.", "Our list of phases has no other structure of this formula, so none was compared."], "values": {"formation_energy_eV_per_atom": -0.526, "energy_above_hull_meV_per_atom": 45, "cohesive_energy_eV_per_atom": 5.62, "band_gap_eV": 0.0, "states_at_fermi_level_per_eV_per_atom": 0.54, "unenhanced_sommerfeld_coefficient_mJ_per_K2_per_mol_of_atoms": 1.28, "density_g_per_cm3": 11.52, "volume_Å3_per_atom": 20.27, "magnetic_order": "none", "formation_energy_with_spin_orbit_eV_per_atom": -0.524, "band_gap_with_spin_orbit_eV": 0.0, "states_at_fermi_level_with_spin_orbit_per_eV_per_atom": 0.56, "dimensions_of_bonding": 3, "is_polar": false, "nearest_neighbours_Å": {"Hf–Co": 2.51, "Hf–Te": 2.93}, "neighbours": {"Hf1": "2 Co at 2.57 and 2.69 Å, 2 Te at 2.93 Å and 10 Hf (4 at 3.22, 4 at 3.23 and 2 at 3.75 Å)", "Hf2": "3 Co (2 at 2.51 and 1 at 2.79 Å), 3 Te (1 at 2.94 and 2 at 3.12 Å) and 7 Hf at 3.11 to 3.75 Å", "Hf3": "3 Co (2 at 2.51 and 1 at 2.73 Å), 4 Te (2 at 3.13 and 2 at 3.28 Å) and 7 Hf at 3.20 to 3.75 Å", "Co1": "7 Hf (4 at 2.51, 1 at 2.69 and 2 at 2.73 Å) and 2 Co at 2.55 Å", "Co2": "7 Hf (4 at 2.51, 1 at 2.57 and 2 at 2.79 Å) and 2 Co at 2.55 Å", "Te": "8 Hf at 2.93 to 3.28 Å and 1 Te at 3.48 Å"}, "lowest_mixture_of_other_formulas": [{"formula": "Hf3Te2", "space_group": "I4/mmm", "share_of_atoms": 0.556, "formation_energy_eV_per_atom": -0.698, "structure_is_from": "the Materials Project"}, {"formula": "HfCo", "space_group": "Pm-3m", "share_of_atoms": 0.444, "formation_energy_eV_per_atom": -0.412, "structure_is_from": "the Materials Project"}], "energy_above_that_mixture_meV_per_atom": 45}, "structure": {"cell": {"a": 3.754, "b": 13.979, "c": 13.903}, "sites": [["Hf", "4c", 0, 0.1156, 0.25], ["Hf", "8f", 0, 0.2337, 0.638], ["Hf", "8f", 0, 0.4662, 0.135], ["Co", "4c", 0, 0.3081, 0.25], ["Co", "4c", 0, 0.9316, 0.25], ["Te", "8f", 0, 0.1183, 0.039]], "relaxed_in": "r²SCAN", "before_relaxation": {"source": "a calculated one from the Open Quantum Materials Database", "space_group": "Cmcm", "cell": {"a": 3.705, "b": 14.12, "c": 13.845}, "sites": [["Hf", "4c", 0, 0.1123, 0.25], ["Hf", "8f", 0, 0.2377, 0.6344], ["Hf", "8f", 0, 0.4635, 0.1322], ["Co", "4c", 0, 0.3033, 0.25], ["Co", "4c", 0, 0.9275, 0.25], ["Te", "8f", 0, 0.1156, 0.038]]}}, "notes_on_the_results": {"notes": ["Through its 2 Te, Hf1 shares corners with 14 Hf (Hf–Te–Hf 64 to 147°). Through its 3 Te, Hf2 shares edges with 4 Hf, and corners with 13 Hf (Hf–Te–Hf 64 to 155°). Through its 4 Te, Hf3 shares a face with 1 Hf, edges with 6 Hf, and corners with 12 Hf (Hf–Te–Hf 64 to 155°). That count leaves out Co.", "The formation energy is relative to hcp Hf, ferromagnetic fcc Co (lower in r²SCAN than its usual form) and trigonal Te.", "The relaxed crystal is itself among the listed phases, one from OQMD.", "No lower state came from starting with parallel or opposed spins."]}, "run_times": {"relaxation_and_ground_state": ["The learned potential PET-OMat, first guess at the structure, which DFT may not use (18 atoms): 19 s on 4 vCPUs (AMD EPYC).", "r²SCAN single point, 9 runs (18 atoms): from 52 s (160 k-points, light settings) to 4.8 min (225 k-points, spin-polarised, light settings) on 4 vCPUs (Intel Xeon), summing to 21 min.", "r²SCAN single point, 3 runs (36 atoms, 80 k-points, spin-polarised, light settings): 6 s each on one H100 GPU, summing to 18 s.", "r²SCAN relaxation (18 atoms, 180 k-points, 8 steps): 6 s on one H100 GPU.", "r²SCAN relaxation (18 atoms, 324 k-points, 8 steps): 5.2 min on 4 vCPUs (Intel Xeon Platinum 8375C).", "r²SCAN single point with band energies (18 atoms, 225 k-points, bands at 124 k-points): 2.9 min on 4 vCPUs (Intel Xeon 6975P-C).", "r²SCAN single point with density of states (18 atoms, 96 k-points, 768-point k-mesh for the density of states): 2.1 min on 4 vCPUs (Intel Xeon 6975P-C).", "r²SCAN+SOC single point with density of states (18 atoms, 96 k-points, 768-point k-mesh for the density of states): 7 s on one H100 GPU.", "Together these used 2.1 vCPU-hours and 31 s of an H100."]}}